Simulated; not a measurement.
{"formula": "HfNi6Sn", "space_group": "P4/mmm", "property": "optical response and colour of a metal", "method": {"name": "r²SCAN", "program": "dft", "known_error": "In our tests on 21 metals, its reflectance near 633 nm missed the measured one by 4 percentage points in the median, but by 19 to 28 in copper, TiN and AuAl₂, and in an earlier test by 38 in VN."}, "notes": ["The spectrum is that of independent particles, without local fields or spin–orbit coupling. The free electrons' damping isn't calculated, but taken as 0.1 eV. The transitions between bands are smeared by 0.1 eV, and their lifetimes, which would smooth peaks and dips, are left out.", "A reflectance is a flat surface's at normal incidence, and the colour is that of its mirror reflection in daylight. They and ε are means over polarisations. The film is free-standing and has that mean ε, and the sunlight is AM1.5G. The sphere is far smaller than the wavelength, and a value for a range is a mean over photon energy. The dip is the lowest clear local minimum from 390 to 750 nm, and its place is only rough.", "The lowest plasmon is taken as the first energy at which ε₁ rises through zero with an ε₂ under 2, or under 5 if that zero is sharp. The strongest peak of energy loss can lie far higher. Over 8 eV ε₁ often grazes zero, so the plasmon can be many eV wide, and another zero could have counted. Its energy hasn't been tested against measurement."], "values": {"unscreened_plasma_energy_of_free_electrons_eV": 2.51, "least_unscreened_plasma_energy_over_polarisations_eV": 2.45, "polarisation_of_plasmon_and_onset": "none, as they are those of the mean ε", "lowest_plasmon_eV": 15.96, "interband_onset_eV": null, "reflectance_percent": {"450 nm": 47, "550 nm": 62, "633 nm": 69, "650 nm": 69}, "permittivity_at_633_nm": {"ε1": -14, "ε2": 28}, "dip_in_reflectance": {"wavelength_nm": 410, "reflectance_percent": 46}, "interband_ε2": {"0.5 eV": 13, "0.75 eV": 34, "1 eV": 74, "1.25 eV": 56, "1.5 eV": 42, "2 eV": 25, "3 eV": 13, "5 eV": 8.8}, "plasmonic_quality_−ε1/ε2_at_633_nm": 0.49, "colour_CIELAB": {"L*": 83, "a*": 1, "b*": 13, "C*": 13}, "sunlight_absorbed_by_an_opaque_piece_percent": 38, "daylight_through_a_10_nm_film_percent": 23, "width_of_hyperbolic_range_eV": 0.0, "absorption_of_a_small_sphere_in_water_um2_per_um3": {"400 to 700 nm": 16, "700 to 1350 nm": 2.8}, "mean_interband_ε2_from_800_to_2500_nm": 47}, "structure": {"cell": {"a": 3.698, "c": 7.349}, "sites": [["Hf", "1a", 0, 0, 0], ["Ni", "1c", 0.5, 0.5, 0], ["Ni", "1d", 0.5, 0.5, 0.5], ["Ni", "4i", 0, 0.5, 0.2498], ["Sn", "1b", 0, 0, 0.5]], "relaxed_in": "r²SCAN", "starting_structure": "a guess, made by putting other elements into another crystal's structure, and relaxing or resizing it with learned potentials"}, "ground_state": {"method": "r²SCAN", "program": "dft", "energy_above_hull_meV_per_atom": 8, "magnetic_order": "none"}, "notes_on_the_results": {"notes": ["The mean ε₁ first rises through zero at 0.31 eV, but with an ε₂ of 25 that is too damped to count as a plasmon. The lowest zero that is sharp, or has little loss, is the plasmon at 15.96 eV.", "Up to 8 eV, the mean ε₂ of the transitions between bands has a local peak of 75 at 1.0 eV. It is already over 1 at 0.3 eV, the lowest energy that is looked at, so no onset is given. A clear window, in which it stays under 1 just above the plasmon, is looked for only where the plasmon lies under 5 eV.", "At 633 nm, depending on the polarisation, it reflects 67% across c and 72% along c, a contrast of 4 points by the unrounded values.", "The absorption of a small sphere of it in water has no strong, clear peak between 0.5 and 5 eV, but rises to 61 μm² per μm³ by 5 eV. The sphere's plasmon needs ε₁ near −3.5 and a small ε₂.", "From 3.24 eV to 4.11 eV, ε₁ is negative for one polarisation and positive for another, and that is the widest of several such stretches. But to count as hyperbolic it has to be larger in size than ε₂ in both, and no such range is 0.05 eV wide. Within that stretch it comes nearest at 3.78 eV, where ε is −2.2 + 13i across c and 2.1 + 12i along c."]}, "run_times": {"this_property": ["r²SCAN single point with independent-particle optics (8 atoms, 576 k-points, 144 bands, k·p interpolation between the k-points): 1.7 min on 4 vCPUs (AMD EPYC)."]}}